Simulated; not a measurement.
{"formula": "C12H9ClMnN8", "space_group": "P-1", "property": "refractive index and optical absorption", "method": {"name": "r²SCAN+rVV10 by independent particles, moved to HSE06's gap, without excitons, local fields, phonons or spin–orbit coupling", "program": "dft", "known_error": "We have no test on magnets, and in our tests on 54 other crystals with direct gaps over 1.2 eV, it missed the refractive index measured below the gap by 3% on average."}, "notes": ["The onsets share the error of HSE06's gap. We have no test on such magnets, and in our tests on 44 magnetic insulators of 3d metals HSE06 missed the measured gap by 0.7 eV on average.", "The remaining notes are on the crystal's structure and ground state.", "r²SCAN makes azides too stable beside N₂. So an azide can seem stable though the real one would release energy by giving off N₂.", "Without a U, the gap in r²SCAN+rVV10 of a compound with moments on an open d shell can be several times too narrow.", "r²SCAN+rVV10 can choose the wrong magnetic order, or give one to a crystal that really has none."], "caution": "Some of these results are doubtful; see the notes after them.", "values": {"refractive_index_at_long_wavelengths": 1.92, "electronic_permittivity": 3.7, "refractive_index_at_589_nm": 2.03, "refractive_index_at_589_nm_by_polarisation": {"at 42° from a": 1.69, "at 46° from b": 2.09, "at 49° from b": 2.28}, "birefringence_at_long_wavelengths": 0.456, "birefringence_at_589_nm": 0.594, "abbe_number": null, "onset_of_direct_absorption_at_1_per_μm_eV": 2.07, "onset_above_band_gap_eV": 0.23, "onset_of_direct_absorption_at_10_per_μm_eV": 3.58, "direct_absorption_at_589_nm_per_μm": 2.4, "efficiency_of_an_ideal_solar_cell_0.5_μm_thick_by_direct_absorption_percent": 12.2}, "structure": {"cell": {"a": 7.184, "b": 9.774, "c": 10.199, "alpha": 99.81, "beta": 91.33, "gamma": 104.46}, "sites": [["Mn", "2i", 0.2168, 0.1212, 0.4799], ["C", "2i", 0.0499, 0.3381, 0.1417], ["C", "2i", 0.0351, 0.2408, 0.2296], ["C", "2i", 0.078, 0.8999, 0.8087], ["C", "2i", 0.0495, 0.7062, 0.9827], ["C", "2i", 0.1729, 0.4086, 0.418], ["C", "2i", 0.1813, 0.939, 0.9315], ["C", "2i", 0.1677, 0.8448, 0.0206], ["C", "2i", 0.2711, 0.4499, 0.5501], ["C", "2i", 0.3072, 0.5911, 0.6179], ["C", "2i", 0.405, 0.3795, 0.7262], ["C", "2i", 0.3927, 0.6254, 0.7467], ["C", "2i", 0.4413, 0.5176, 0.8016], ["N", "2i", 0.0475, 0.8962, 0.4136], ["N", "2i", 0.1043, 0.7983, 0.3574], ["N", "2i", 0.1296, 0.2767, 0.3579], ["N", "2i", 0.1582, 0.7031, 0.3032], ["N", "2i", 0.3214, 0.3457, 0.603], ["N", "2i", 0.3815, 0.063, 0.629], ["N", "2i", 0.4133, 0.0807, 0.3317], ["N", "2i", 0.4836, 0.9909, 0.6468], ["H", "2i", 0.1403, 0.4467, 0.1695], ["H", "2i", 0.0883, 0.976, 0.7418], ["H", "2i", 0.0352, 0.6333, 0.0531], ["H", "2i", 0.1358, 0.4938, 0.3747], ["H", "2i", 0.2461, 0.8798, 0.1174], ["H", "2i", 0.269, 0.6718, 0.5694], ["H", "2i", 0.4438, 0.2926, 0.7642], ["H", "2i", 0.49, 0.4599, 0.0986], ["H", "2i", 0.4229, 0.7346, 0.8012], ["Cl", "2i", 0.3304, 0.1117, 0.975]], "relaxed_in": "r²SCAN+rVV10", "starting_structure": "a measured one from the Crystallography Open Database"}, "ground_state": {"method": "r²SCAN+rVV10", "program": "dft", "energy_above_hull_meV_per_atom": 336, "magnetic_order": "antiferromagnetic"}, "notes_on_the_results": {"notes": ["Every transition is moved up by 1.11 eV, which makes the least direct gap 1.84 eV, as in HSE06. That is also its band gap, to within 0.02 eV.", "The transition across r²SCAN+rVV10's least direct gap is forbidden or nearly so: its Kane energy 2|p|²/m is under 0.01 eV. The first transition at that point whose mean Kane energy is 1 eV or more lies 2.15 eV higher.", "Some polarisation reaches 1 per μm at 1.84 eV, and each has done so by 2.32 eV. But they don't all reach it at once until 3.25 eV.", "Up to 9 eV, the mean ε₂, smoothed by 0.1 eV, has peaks of 0.21 at 2.1 eV, 3.6 at 3.9 eV, 3.9 at 5.6 eV and 4.0 at 6.3 eV.", "Light of 589 nm lies above the direct gap, so the index there is the real part of a complex one, which we haven't tested and which can change fast with the wavelength. The mean index rises by 0.0174 from 656 to 486 nm, for an Abbe number of 58.7, which doesn't count, since the crystal absorbs at or near those wavelengths.", "Sunlight (AM1.5G) offers 18.8 mA/cm² above the band gap of 1.83 eV, of which a film 500 nm thick on a mirror, with no reflection at its front, absorbs 8.8. With only the radiative loss of a perfect absorber with that gap, a film's efficiency would be 12.2%. That is as uncertain as the absorption near the edge.", "The shift exceeds the gap that it corrects, so the strength of the absorption near the edge is uncertain. Where that absorption is strong, the index is uncertain too, even at long wavelengths. In a magnet one shift for all transitions is crude, and those within an ion's own shell, which colour many such crystals, are missing. Local fields would lower the index and the absorption most for light polarised perpendicular to its chains.", "The remaining notes are on the crystal's structure and ground state.", "Its volume ends 8% smaller than in the measured structure from which it began. The calculation leaves out thermal and zero-point expansion."]}, "run_times": {"this_property": ["HSE06 single point with band energies (124 atoms, 4 k-points, bands at 2 k-points, spin-polarised): 2.1 min on 32 vCPUs (AMD EPYC).", "r²SCAN+rVV10 single point with independent-particle optics (124 atoms, 36 k-points, 574 bands, k·p interpolation between the k-points, spin-polarised): 6.5 min on 16 vCPUs (AMD EPYC).", "r²SCAN+rVV10 single point with independent-particle optics (124 atoms, 36 k-points, 1 k-point for the optics, 170 empty bands, spin-polarised): 7.3 min on 16 vCPUs (AMD EPYC).", "Together these used 4.8 vCPU-hours."]}}